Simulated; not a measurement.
{"formula": "Bi2CdGeO6", "space_group": "Pbcn", "property": "relaxed structure and formation energy", "method": {"name": "r²SCAN", "program": "dft", "known_error": "On oxides and halides in our tests, it missed measured formation enthalpies by 0.07 eV per atom and volumes by 1% on average. Its competing phases and elements may have used any of our builds. Put on one zero, their energies agreed within 0.13 meV per atom in nine of ten, but about one magnetic run in fifty ended in another state."}, "notes": ["A learned potential took the relaxation's first steps, and DFT finished it. No distortion of lower symmetry was looked for, except any that an order of spins or orbitals brings, so the crystal may be unstable against one.", "The values with spin–orbit coupling rest on a further run, with no atom moved. All the others leave it out. In our tests on four compounds of Pb, formation energies lay 0.12 eV per atom below measured enthalpies on average without the coupling, and 0.03 below with it.", "The hull is built from a list of measured and predicted phases of these elements, in the same method. Most of those were relaxed by a learned potential and then loosely by DFT, which in a few left the potential's cell as it was.", "Without spin–orbit coupling, which lowers free atoms of Tl, Pb, Bi and Po, the cohesive energy is too high.", "A label such as O1 counts that element's sites, in the structure's order.", "The gap of an oxide of Zn, Cd, In or tetravalent Sn in r²SCAN is often half the real one.", "With spin–orbit coupling a gap in r²SCAN is usually too narrow, so it needn't be nearer the real one than the gap without."], "caution": "Some of these results are doubtful; see the notes after them.", "structure": {"cell": {"a": 10.507, "b": 10.136, "c": 5.629}, "sites": [["Bi", "8d", 0.2416, 0.1094, 0.2113], ["Cd", "4c", 0, 0.3887, 0.25], ["Ge", "4c", 0, 0.8481, 0.25], ["O", "8d", 0.0732, 0.2492, 0.5314], ["O", "8d", 0.1227, 0.0529, 0.8699], ["O", "8d", 0.1474, 0.4713, 0.0094]], "relaxed_in": "r²SCAN", "before_relaxation": {"source": "a calculated one from the Materials Project", "space_group": "Pbcn", "cell": {"a": 10.586, "b": 10.351, "c": 5.709}, "sites": [["Bi", "8d", 0.2412, 0.1074, 0.2149], ["Cd", "4c", 0, 0.3861, 0.25], ["Ge", "4c", 0, 0.8464, 0.25], ["O", "8d", 0.0785, 0.2496, 0.535], ["O", "8d", 0.1218, 0.0558, 0.875], ["O", "8d", 0.1466, 0.4704, 0.0135]]}}, "values": {"formation_energy_eV_per_atom": -1.494, "energy_above_hull_meV_per_atom": 0, "cohesive_energy_eV_per_atom": 4.15, "band_gap_eV": 2.45, "gap_is_direct": true, "least_direct_gap_eV": 2.45, "density_g_per_cm3": 7.74, "volume_Å3_per_atom": 14.99, "magnetic_order": "none", "formation_energy_with_spin_orbit_eV_per_atom": -1.403, "band_gap_with_spin_orbit_eV": 2.27, "least_direct_gap_with_spin_orbit_eV": 2.27, "dimensions_of_bonding": 3, "is_polar": false, "nearest_neighbours_Å": {"Ge–O": 1.75, "Bi–O": 2.15, "Cd–O": 2.22}, "neighbours": {"Bi": "6 O at 2.15 to 2.90 Å", "Cd": "6 O (2 at 2.22, 2 at 2.26 and 2 at 2.56 Å)", "Ge": "4 O (2 at 1.75 and 2 at 1.77 Å) [GeO₄ tetrahedron, angles 105 to 112°]", "O1": "1 Ge at 1.75 Å, 1 Cd at 2.26 Å (Ge–O–Cd 134°) and 2 Bi at 2.62 and 2.90 Å", "O2": "1 Ge at 1.77 Å and 2 Bi at 2.25 and 2.36 Å", "O3": "2 Bi at 2.15 and 2.20 Å and 2 Cd at 2.22 and 2.56 Å"}, "shortest_distances_of_other_pairs_Å": {"Bi–Cd": 3.52, "Bi–Bi": 3.58, "Cd–Cd": 3.61, "Bi–Ge": 3.64, "Cd–Ge": 3.7}, "lowest_mixture_of_other_formulas": [{"formula": "Bi12GeO20", "space_group": "I23", "share_of_atoms": 0.412, "formation_energy_eV_per_atom": -1.363, "structure_is_from": "the Materials Project"}, {"formula": "Cd2GeO4", "space_group": "Pnma", "share_of_atoms": 0.35, "formation_energy_eV_per_atom": -1.568, "structure_is_from": "the Materials Project"}, {"formula": "Bi4Ge3O12", "space_group": "I-43d", "share_of_atoms": 0.237, "formation_energy_eV_per_atom": -1.602, "structure_is_from": "the Materials Project"}], "energy_above_that_mixture_meV_per_atom": -2}, "notes_on_the_results": {"notes": ["Through its 6 O, Bi shares edges with 2 Bi and 2 Cd, and corners with 2 Bi (Bi–O–Bi 93°), 2 Cd and 4 Ge. Through its 6 O, Cd shares edges with 4 Bi and 2 Cd, and corners with 4 Bi and 2 Ge. Through its 4 O, Ge shares corners with 8 Bi and 2 Cd.", "The formation energy is relative to rhombohedral Bi, hcp Cd, diamond Ge and O₂ molecules.", "Another structure of this formula, one from the Materials Project in space group P2_1/c, is level with the crystal, and has nearly the same volume.", "The relaxed crystal is itself among the listed phases, one from the Materials Project, and the Materials Project or the COD lists a sample in its space group.", "No moments survive from a start with parallel spins.", "The band gap is direct, at Γ.", "Its band edges weren't searched for again with spin–orbit coupling, so its gap with that may be too wide."]}, "run_times": {"relaxation_and_ground_state": ["The learned potential PET-MAD, first guess at the structure, which DFT may not use (40 atoms): 17 s on 4 vCPUs (AMD EPYC).", "r²SCAN single point, 2 runs (40 atoms): 13 s (16 k-points, spin-polarised) and 17 s (72 k-points) on 16 vCPUs (AMD EPYC).", "r²SCAN single point (40 atoms, 12 k-points): 20 s on 4 vCPUs (AMD EPYC).", "r²SCAN relaxation (40 atoms, 16 k-points, 8 steps): 20 s on 16 vCPUs (AMD EPYC).", "r²SCAN single point with band energies, 2 runs (40 atoms, 16 k-points): 14 s (bands at 10 k-points) and 30 s (bands at 54 k-points) on 16 vCPUs (AMD EPYC).", "r²SCAN+SOC single point with band energies (40 atoms, 12 k-points, bands at 13 k-points): 37 s on 16 vCPUs (AMD EPYC).", "Together these used 37 vCPU-minutes."]}}